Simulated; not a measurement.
{"material": "amorphous In₉Se₉₁", "family": "infrared chalcogenide glasses", "design": {"base": "Se", "second": "In", "second_percent": 9, "third": null, "third_percent": 0, "fourth": null, "fourth_percent": 0}, "nominal_atomic_percent": {"In": 9.0, "Se": 91.0}, "method": "One cell of this glass, which learned potentials quenched from the melt and DFT then relaxed. One cell's values scatter about the glass's. The melts were cooled under a load, which was chosen to bring six trial glasses near their measured densities. So fast a quench leaves more disorder than a real glass has, and the composition may really crystallise or unmix. VASP then calculated the cells in r²SCAN+rVV10 at one k-point, without spin. A cell counts as relaxed if no force is over 0.15 eV/Å. A learned potential proposes how the ions follow a strain or a field, and directions in which it slides are pinned. That can leave one cell's modulus a fifth too high. The moduli are Voigt's averages, an upper bound. Neighbours are counted within 0.4 Å of the sum of their covalent radii but not across four-membered rings, and their means are over the atoms. The mean bond length averages each kind of bond's median. The formation energy is from the elements' crystals and molecules, whose runs had their own cutoff and k-meshes, with no correction. The electrons' responses are plain r²SCAN's. The spectrum is of independent electrons on a finer mesh, with the empty bands raised by HSE06's shift. Tauc's line is fitted where α is 100,000 to 400,000 per cm. The index is at 1550 nm, from that spectrum alone. The index leaves out the defects' absorption, below the Tauc gap or under 0.25 eV in r²SCAN. A nearly gapless cell's index can be a fifth from the others'.", "check_against_measurements": {"summary": "Against measurements on chalcogenide films and glasses, this method's mean error, and its root-mean-square error in a change, were: density 3% low and 4% (32 cases, and 1 with no value); Young's modulus 14% low and 20% (32 cases); index 7% high and 11% (18 cases); dielectric constant κ 4% high and 24% (8 cases, and 2 with no value); Tauc gap 22% low and 29% (27 cases). Over amorphous materials of all sorts, they were 1% high and 2% for 50 bond lengths, and 1% high and 13% for 53 coordination numbers. Between like materials the Tauc gap did no better than predicting no change. There were too few cases to judge dielectric constant κ. No formation energy or thermal conductivity was compared.", "properties": {"density": {"bar": "met", "least_change_taken_as_resolved": "10%"}, "Young's modulus": {"bar": "missed, with an error in a change of 20%, against a bar of 13% and 44% for predicting no change", "least_change_taken_as_resolved": "22%"}, "refractive index": {"bar": "missed, with an error in a change of 11%, against a bar of 3.5% and 22% for predicting no change", "least_change_taken_as_resolved": "13%"}, "mean bond length": {"bar": "missed, with an error in a change of 2.7% among films, against a bar of 2% and 22% for predicting no change", "least_change_taken_as_resolved": "4%"}, "mean coordination number": {"bar": "missed, with an error in a change of 13% (15% among films), against a bar of 10% and 69% for predicting no change", "least_change_taken_as_resolved": "17%"}}, "failed": {"Tauc gap, between like materials": "an error in a change of 29%, against a bar of 9% and 24% for predicting no change"}}, "atoms_in_the_cell": {"In": 10, "Se": 93}, "density_g_per_cm3": 4.496, "youngs_modulus_gpa": 12.858, "mean_coordination": 2.33, "mean_bond_length_angstrom": 2.469, "formation_energy_ev_per_atom": -0.057, "bulk_modulus_gpa": 11.601, "shear_modulus_gpa": 4.888, "failures": [], "structure_from_the_learned_potential": {"cubic_cell_side_angstrom": 14.558, "positions_angstrom": {"In": [[13.996, 6.806, 8.208], [1.46, 10.876, 13.844], [14.212, 7.289, 0.179], [12.815, 14.131, 9.442], [4.181, 13.421, 13.111], [0.588, 14.087, 12.064], [0.901, 11.497, 9.492], [0.829, 8.434, 11.049], [13.55, 2.73, 11.559], [12.311, 6.185, 11.792]], "Se": [[11.285, 5.53, 8.126], [1.52, 2.225, 12.246], [4.734, 0.526, 1.839], [11.862, 11.886, 4.602], [12.299, 11.181, 0.632], [7.451, 7.739, 10.324], [14.024, 5.56, 5.947], [8.482, 4.89, 12.566], [8.077, 3.739, 7.937], [7.077, 10.922, 3.198], [9.098, 11.29, 2.093], [12.635, 0.329, 11.962], [0.139, 5.857, 10.605], [12.551, 13.431, 0.299], [11.228, 12.127, 9.152], [0.57, 7.313, 2.622], [6.104, 0.059, 5.206], [9.645, 12.856, 10.83], [1.878, 7.756, 7.407], [2.403, 2.748, 10.108], [1.774, 8.163, 13.435], [8.118, 7.274, 12.482], [9.038, 9.627, 0.456], [9.701, 14.319, 3.854], [1.055, 12.879, 5.002], [4.345, 2.946, 6.97], [6.587, 13.304, 10.582], [5.279, 10.741, 0.691], [4.313, 14.022, 10.614], [12.198, 8.142, 13.375], [8.463, 1.294, 2.531], [5.282, 8.519, 4.911], [12.266, 8.243, 4.497], [14.332, 4.616, 0.133], [4.93, 5.204, 11.104], [5.708, 8.437, 7.223], [13.564, 3.184, 9.016], [12.178, 2.515, 5.158], [9.997, 5.242, 3.774], [10.031, 6.504, 1.895], [13.1, 8.89, 9.541], [5.227, 6.148, 7.626], [10.509, 5.102, 10.282], [8.006, 10.498, 13.092], [4.126, 9.048, 1.764], [1.519, 5.196, 2.376], [2.669, 9.713, 9.737], [7.379, 8.643, 3.896], [1.551, 1.595, 2.676], [1.939, 9.372, 4.789], [5.644, 11.841, 7.35], [13.98, 1.672, 1.683], [4.655, 2.885, 10.52], [7.396, 12.96, 6.124], [9.864, 10.625, 11.667], [10.973, 9.94, 5.535], [9.629, 7.116, 7.352], [9.366, 8.562, 9.154], [3.818, 5.615, 2.069], [4.147, 10.768, 13.072], [0.903, 14.073, 9.321], [6.084, 14.267, 0.099], [1.804, 5.895, 5.933], [13.524, 10.624, 7.948], [6.559, 4.712, 4.737], [7.544, 4.452, 0.109], [8.168, 3.234, 5.629], [4.675, 13.542, 3.56], [6.497, 11.262, 9.409], [11.886, 1.695, 8.303], [1.213, 2.934, 4.615], [14.315, 11.446, 11.912], [10.39, 0.929, 5.733], [12.348, 4.06, 13.433], [11.709, 8.277, 2.267], [4.542, 3.524, 4.645], [7.877, 1.303, 12.345], [4.079, 5.486, 14.288], [1.862, 13.633, 14.292], [2.351, 11.314, 6.111], [9.465, 0.233, 13.706], [3.69, 6.238, 9.397], [13.46, 13.003, 5.999], [14.484, 10.571, 1.461], [0.991, 1.649, 6.549], [3.236, 0.931, 6.71], [7.735, 1.546, 8.76], [5.423, 3.579, 14.235], [2.486, 10.485, 2.738], [10.022, 1.758, 0.841], [12.997, 14.276, 2.49], [9.354, 1.484, 10.426], [11.688, 3.539, 3.187]]}}, "structure_relaxed_by_dft": {"cubic_cell_side_angstrom": 14.639, "positions_angstrom": {"In": [[14.057, 6.775, 8.348], [1.443, 10.951, 13.916], [14.31, 7.368, 0.275], [12.909, 14.225, 9.472], [4.131, 13.548, 13.118], [0.497, 14.182, 12.195], [0.917, 11.563, 9.662], [0.876, 8.444, 11.168], [13.566, 2.761, 11.644], [12.4, 6.242, 11.908]], "Se": [[11.357, 5.652, 8.195], [1.446, 2.226, 12.384], [4.734, 0.57, 1.778], [12.165, 11.917, 4.522], [12.267, 11.229, 0.724], [7.454, 7.872, 10.41], [14.115, 5.436, 6.064], [8.497, 4.933, 12.637], [8.258, 3.734, 7.86], [7.36, 10.637, 3.534], [9.29, 10.922, 2.278], [12.603, 0.347, 12.002], [0.167, 5.864, 10.753], [12.373, 13.514, 0.344], [11.449, 12.087, 9.212], [0.523, 7.18, 2.778], [6.124, 0.157, 5.125], [9.729, 12.949, 10.784], [1.825, 7.769, 7.457], [2.373, 2.721, 10.235], [1.805, 8.26, 13.595], [8.198, 7.341, 12.523], [8.875, 9.573, 0.388], [9.72, 14.358, 3.773], [1.238, 12.877, 5.06], [4.281, 2.948, 7.108], [6.543, 13.432, 10.589], [5.245, 11.031, 0.648], [4.293, 14.154, 10.592], [12.319, 8.246, 13.465], [8.43, 1.239, 2.487], [5.226, 8.467, 4.94], [12.372, 8.215, 4.512], [14.439, 4.679, 0.104], [4.925, 5.219, 11.212], [5.723, 8.426, 7.241], [13.66, 3.216, 9.087], [12.216, 2.482, 5.006], [10.022, 5.31, 3.749], [10.086, 6.592, 1.876], [13.196, 8.932, 9.679], [5.286, 6.149, 7.738], [10.566, 5.234, 10.34], [8.129, 10.875, 13.254], [4.338, 9.192, 1.721], [1.653, 5.186, 2.379], [2.713, 9.779, 9.897], [7.322, 8.268, 3.905], [1.554, 1.41, 2.714], [1.888, 9.35, 4.624], [5.735, 11.961, 7.255], [14.134, 1.67, 1.613], [4.626, 2.895, 10.663], [7.452, 13.119, 6.0], [10.199, 11.07, 12.111], [11.183, 10.031, 5.492], [9.712, 7.325, 7.461], [9.399, 8.689, 9.29], [3.915, 5.808, 2.11], [4.202, 10.87, 13.095], [0.935, 14.154, 9.44], [6.067, 14.465, 14.615], [1.784, 5.868, 6.066], [13.641, 10.651, 8.056], [6.532, 4.725, 4.846], [7.584, 4.557, 0.111], [8.171, 3.181, 5.565], [4.747, 13.654, 3.506], [6.547, 11.41, 9.346], [12.075, 1.692, 8.228], [1.232, 2.822, 4.592], [14.317, 11.53, 12.033], [10.424, 0.933, 5.625], [12.401, 4.134, 13.57], [11.897, 8.221, 2.249], [4.503, 3.561, 4.767], [7.934, 1.38, 12.281], [4.121, 5.617, 14.406], [1.844, 13.658, 14.414], [2.414, 11.183, 6.105], [9.437, 0.272, 13.725], [3.709, 6.25, 9.501], [13.696, 12.989, 6.004], [14.464, 10.613, 1.42], [0.978, 1.568, 6.546], [3.241, 0.906, 6.814], [7.652, 1.658, 8.822], [5.455, 3.687, 14.339], [2.501, 10.456, 2.64], [9.961, 1.799, 0.774], [12.761, 14.595, 2.428], [9.427, 1.469, 10.342], [11.668, 3.618, 3.089]]}}, "run_times": ["melt and quench on a learned NEP in LAMMPS, and an anneal on PET-MAD-S 1.6, 6 runs (97 to 104 atoms): 812 to 1,282 s each on 4 vCPUs (AMD EPYC, Intel Xeon).", "r²SCAN+rVV10 relaxation in VASP, 6 runs (97 to 104 atoms): 810 to 1,626 s each on 16 vCPUs (AMD EPYC, Intel Xeon).", "a step, with no result, 4 runs: 73 to 250 s each on 16 vCPUs (AMD EPYC, Intel Xeon).", "r²SCAN+rVV10 elastic constants in VASP, 6 runs (97 to 104 atoms): 890 to 1,780 s each on 16 vCPUs (AMD EPYC, Intel Xeon).", "HSE06 levels in VASP, 4 runs (98 to 104 atoms): 210 to 1,476 s each on 16 vCPUs (AMD EPYC, Intel Xeon).", "r²SCAN optical spectrum in VASP, 4 runs (98 to 104 atoms): 827 to 978 s each on 16 vCPUs (AMD EPYC)."]}